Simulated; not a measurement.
{"material": "YSb on β-Ga₂O₃(100)", "family": "contacts to zinc oxide and gallium oxide", "design": {"semiconductor": "beta-Ga2O3", "face": "(100)", "contact": "YSb"}, "name": "YSb on β-Ga₂O₃(100)", "semiconductor": "beta-Ga2O3", "semiconductor_face": "(100)", "contact": "YSb", "contact_structure": "rock salt", "contact_space_group": "Fm-3m", "spin": "none, so any magnetic order is left out", "terminating_element": null, "segregated_element": null, "method": "Periodic cells of alternating semiconductor and contact, each with two interfaces and its own orientation of the contact, which takes the strain. The learned potential PET-MAD chose each cell's endings and arrangement. The DFT code then relaxed all but the semiconductor's middle in r²SCAN (PAW, 480 eV). A barrier joins r²SCAN's Fermi level to the bulk's HSE06 band edges through the electrostatic potential in that middle. It and the interface energy are means of the cell's two interfaces. The interface energy is against the bulk semiconductor and the strained contact, whose strain energy is the learned potential's, at the chemical potentials given, which are in the middle of any range that is left free, and against the pure element for any added atoms. That with no reservoir has each cell at the potentials that favour it least, of those that the two crystals allow. A relaxation has settled once its forces are under 0.12 eV/Å and the next step promises under 0.03 eV, or once they are under 0.35 eV/Å and two steps have gained under 0.03 eV.", "check_against_measurements": {"summary": "This method failed its comparison with measurements on such contacts. Against published electron barriers of 28 contacts on ZnO and β-Ga₂O₃, it was 0.57 eV off (root mean square), and 0.28 eV too low on average. The difference between two contacts was 0.75 eV off, which is worse than the 0.25 eV of predicting none, as it makes barriers vary with the metal far more than measured ones do. Compounds and interface energies are unchecked. That comparison came before the search was made to favour stoichiometric faces, and a rerun of most of its cases was still worse than predicting none. The calculated gaps of ZnO and β-Ga₂O₃ are only 2.50 and 4.19 eV, against a measured 3.35 (as quoted in Allen's thesis, University of Canterbury, 2008) and 4.88 (as quoted by Mock et al., Physical Review B 96, 245205, 2017), so hole barriers are probably too low. So these values are this method's, and aren't known to be a real contact's.", "properties": {}}, "notes": ["every interface is clean and at 0 K; the search lets the outer 3 to 4 Å of each crystal mix, which for a reactive metal can take up most or all of the contact, as that may be only 11 Å thick", "the search is short and can miss the lowest arrangement, and the barriers have no image lowering or band bending", "the k-mesh is shifted to leave out the zone's centre, so states at a band's very edge aren't sampled; a negative barrier means that the Fermi level lies in the band, and its size is rough", "in choosing the cells, any more or less O than a stoichiometric face has was priced at whichever end of the semiconductor's range of chemical potentials favours it least"], "caution": "Some of these results are doubtful; see the notes after them.", "electron_barrier_eV": 0.29, "hole_barrier_eV": 3.9, "hse06_band_gap_eV": 4.19, "interface_energy_J_per_m2": -1.6, "interface_energy_with_no_reservoir_J_per_m2": 0.3, "values_are": "means over the cells", "cells_without_a_result": 0, "barrier_standard_error_eV": 0.4, "barrier_standard_error_is": "from the difference between a cell's two interfaces", "chemical_potentials_against_the_elements_eV": {"Ga": -2.61, "O": -1.74, "Y": -1.42, "Sb": -1.42}, "cells": [{"contact_face": "(110)", "contact_strains_percent": [3.8, -6.5], "area_angstrom2": 52.9, "formula": "Ga54O84Sb12Y16", "electron_barrier_eV": 0.41, "hole_barrier_eV": 3.78, "interface_energy_J_per_m2": -1.46, "rough_electron_barriers_at_the_semiconductors_upper_and_lower_faces_from_the_field_in_its_middle_eV": [1.04, -0.22], "k_mesh": [6, 4, 1], "largest_force_eV_per_angstrom": 0.041, "relaxation_settled": true, "thickest_mixed_layer_angstrom": 4.2, "contact_atoms": 28, "contact_atoms_over_3.6_angstrom_from_the_semiconductors": 13, "structure_from_the_learned_potential": {"lattice_angstrom": [[0.0, 5.808, 0.0], [-9.115, 0.0, 0.0], [1.456, -0.062, 43.76]], "species": ["Sb", "Sb", "Y", "Y", "Ga", "Ga", "Sb", "Sb", "Y", "Y", "O", "O", "O", "Y", "Ga", "O", "O", "O", "Y", "O", "O", "O", "O", "Ga", "O", "Ga", "Ga", "O", "Ga", "Ga", "Ga", "O", "O", "O", "O", "O", "O", "Ga", "Ga", "Ga", "O", "Ga", "Ga", "Ga", "O", "O", "O", "O", "O", "O", "O", "O", "O", "O", "O", "Ga", "Ga", "Ga", "Ga", "Ga", "Ga", "O", "O", "O", "O", "O", "O", "Ga", "Ga", "Ga", "Ga", "Ga", "Ga", "O", "O", "O", "O", "O", "O", "O", "O", "O", "O", "O", "O", "Ga", "Ga", "Ga", "Ga", "Ga", "Ga", "O", "O", "O", "O", "O", "O", "Ga", "Ga", "Ga", "Ga", "Ga", "Ga", "O", "O", "O", "O", "O", "O", "O", "O", "O", "O", "O", "O", "Ga", "Ga", "Ga", "Ga", "Ga", "Ga", "O", "O", "O", "O", "O", "O", "Ga", "Ga", "Ga", "Ga", "O", "Ga", "O", "Ga", "O", "O", "O", "O", "O", "O", "Ga", "O", "Ga", "Ga", "O", "O", "Y", "Y", "O", "Y", "Sb", "Y", "Sb", "Y", "Y", "Sb", "Sb", "Y", "Y", "Sb", "Sb", "Y", "Y", "Sb", "Sb"], "cartesian_positions_angstrom": [[-6.425, 5.812, -18.735], [-1.837, 5.834, -18.812], [-1.996, 2.932, -18.587], [-6.309, 2.909, -18.547], [-8.747, 5.541, -17.146], [-4.112, 0.038, -17.047], [-8.725, 2.672, -16.577], [-4.131, 3.009, -16.275], [-1.648, 2.034, -14.213], [-7.688, 4.314, -14.206], [-2.788, 0.239, -13.761], [-6.207, 0.006, -13.672], [-8.874, 0.47, -13.642], [-4.426, 4.606, -13.53], [-7.284, 1.361, -13.081], [-6.311, 2.961, -13.096], [-0.095, 3.25, -13.007], [-2.776, 3.296, -12.827], [-1.294, 5.114, -12.59], [-4.61, 4.401, -11.182], [-7.586, 1.505, -11.171], [-1.467, 1.407, -11.082], [-4.58, 1.708, -11.083], [-6.043, 3.038, -10.967], [-7.638, 4.21, -11.003], [-3.015, 2.826, -10.942], [-9.092, 2.849, -10.888], [-1.489, 4.198, -10.649], [-4.593, 0.129, -10.103], [-7.577, -0.04, -10.023], [-1.525, 0.055, -9.717], [-6.069, 0.076, -9.029], [-6.078, 2.914, -9.014], [-3.05, 2.846, -8.998], [-3.15, 0.079, -8.978], [-9.083, 2.805, -8.962], [-9.027, 0.094, -8.941], [-1.519, 2.912, -7.923], [-4.565, 2.908, -7.922], [-7.569, 2.9, -7.894], [-1.522, 4.562, -7.136], [-6.07, 5.735, -7.042], [-3.076, 5.742, -7.02], [-9.085, 5.739, -7.005], [-7.581, 4.513, -7.03], [-4.568, 4.505, -7.023], [-1.527, 1.342, -6.929], [-4.573, 1.344, -6.908], [-7.571, 1.337, -6.891], [-3.031, 0.146, -5.078], [-0.009, 0.146, -5.073], [-6.072, 0.146, -5.072], [-3.038, 2.77, -4.931], [0.0, 2.77, -4.931], [-6.076, 2.77, -4.931], [-1.519, 1.561, -4.864], [-7.596, 1.561, -4.864], [-4.557, 1.561, -4.864], [-3.038, 4.38, -4.054], [0.0, 4.38, -4.054], [-6.076, 4.38, -4.054], [-1.519, 4.423, -3.02], [-7.596, 4.423, -3.02], [-4.557, 4.423, -3.02], [-1.519, 1.426, -2.931], [-7.596, 1.426, -2.931], [-4.557, 1.426, -2.931], [0.0, 1.469, -1.897], [-6.076, 1.469, -1.897], [-3.038, 1.469, -1.897], [-1.519, 4.288, -1.087], [-7.596, 4.288, -1.087], [-4.557, 4.288, -1.087], [0.0, 3.079, -1.02], [-6.076, 3.079, -1.02], [-3.038, 3.079, -1.02], [0.0, 5.69, -0.913], [-6.076, 5.69, -0.913], [-3.038, 5.69, -0.913], [-1.519, 4.504, 0.913], [-7.596, 4.504, 0.913], [-4.557, 4.504, 0.913], [-1.519, 1.308, 1.02], [-7.596, 1.308, 1.02], [-4.557, 1.308, 1.02], [0.0, 0.099, 1.087], [-6.076, 0.099, 1.087], [-3.038, 0.099, 1.087], [-1.519, 2.918, 1.897], [-7.596, 2.918, 1.897], [-4.557, 2.918, 1.897], [0.0, 2.961, 2.931], [-6.076, 2.961, 2.931], [-3.038, 2.961, 2.931], [0.0, 5.772, 3.02], [-6.076, 5.772, 3.02], [-3.038, 5.772, 3.02], [-7.596, 0.006, 4.054], [-4.557, 0.006, 4.054], [-1.519, 0.006, 4.054], [0.0, 2.826, 4.864], [-6.076, 2.826, 4.864], [-3.038, 2.826, 4.864], [-7.596, 1.616, 4.931], [-4.557, 1.616, 4.931], [-1.519, 1.616, 4.931], [-7.61, 4.234, 5.067], [-4.561, 4.235, 5.062], [-1.501, 4.234, 5.068], [-3.02, 3.052, 6.876], [-6.098, 3.054, 6.88], [-9.112, 3.024, 6.925], [-3.015, 5.649, 6.97], [-6.105, 5.647, 6.998], [-9.11, 5.654, 7.052], [-4.556, 4.466, 7.018], [-1.507, 4.436, 7.053], [-7.611, 4.432, 7.052], [-2.989, 1.458, 7.806], [-6.124, 1.466, 7.813], [-0.006, 1.453, 7.933], [-4.556, 1.49, 8.78], [-1.541, 1.466, 8.966], [-4.552, 4.35, 8.948], [-7.579, 1.512, 8.975], [-1.52, 4.3, 9.022], [-7.593, 4.308, 9.042], [-6.047, 4.43, 9.989], [-3.058, 4.31, 10.014], [-0.008, 4.308, 10.068], [-4.511, 1.408, 10.625], [-3.094, 2.715, 10.959], [-7.66, 1.297, 10.899], [-6.018, 0.212, 10.959], [-1.561, 1.35, 10.927], [-0.04, 0.114, 10.956], [-3.156, 0.074, 11.027], [-0.0, 2.768, 11.132], [-5.831, 2.858, 11.024], [-1.788, 1.469, 12.816], [-7.43, 1.618, 12.81], [-5.876, 3.055, 12.879], [-7.356, 4.198, 13.05], [-2.182, 3.296, 13.253], [-8.754, 2.955, 13.247], [-4.966, 1.647, 13.795], [-4.862, 4.359, 13.888], [-3.116, 0.296, 13.979], [-6.632, 0.069, 14.12], [-2.603, 2.499, 15.099], [-4.54, 2.971, 15.77], [-0.312, 5.666, 16.061], [-0.789, 2.753, 16.272], [-4.898, 0.057, 16.726], [-2.508, 5.733, 18.499], [-7.381, 5.732, 18.434], [-7.277, 2.831, 18.437], [-2.703, 2.839, 18.659], [-5.079, 2.829, 20.688], [-0.315, 2.837, 20.684], [-0.388, 5.743, 20.763], [-4.941, 5.733, 20.644], [-7.158, 5.731, 22.798], [-2.733, 5.721, 22.82], [-2.707, 2.817, 22.899], [-7.238, 2.832, 22.993]]}, "structure_relaxed_in_r2scan": {"lattice_angstrom": [[0.0, 5.808, 0.0], [-9.115, 0.0, 0.0], [1.465, -0.123, 43.609]], "species": ["Sb", "Sb", "Y", "Y", "Ga", "Ga", "Sb", "Sb", "Y", "Y", "O", "O", "O", "Y", "Ga", "O", "O", "O", "Y", "O", "O", "O", "O", "Ga", "O", "Ga", "Ga", "O", "Ga", "Ga", "Ga", "O", "O", "O", "O", "O", "O", "Ga", "Ga", "Ga", "O", "Ga", "Ga", "Ga", "O", "O", "O", "O", "O", "O", "O", "O", "O", "O", "O", "Ga", "Ga", "Ga", "Ga", "Ga", "Ga", "O", "O", "O", "O", "O", "O", "Ga", "Ga", "Ga", "Ga", "Ga", "Ga", "O", "O", "O", "O", "O", "O", "O", "O", "O", "O", "O", "O", "Ga", "Ga", "Ga", "Ga", "Ga", "Ga", "O", "O", "O", "O", "O", "O", "Ga", "Ga", "Ga", "Ga", "Ga", "Ga", "O", "O", "O", "O", "O", "O", "O", "O", "O", "O", "O", "O", "Ga", "Ga", "Ga", "Ga", "Ga", "Ga", "O", "O", "O", "O", "O", "O", "Ga", "Ga", "Ga", "Ga", "O", "Ga", "O", "Ga", "O", "O", "O", "O", "O", "O", "Ga", "O", "Ga", "Ga", "O", "O", "Y", "Y", "O", "Y", "Sb", "Y", "Sb", "Y", "Y", "Sb", "Sb", "Y", "Y", "Sb", "Sb", "Y", "Y", "Sb", "Sb"], "cartesian_positions_angstrom": [[-6.468, 5.829, -18.406], [-1.956, 5.843, -18.438], [-1.954, 2.946, -18.542], [-6.414, 2.926, -18.496], [-8.828, 5.621, -16.768], [-4.204, 0.016, -16.808], [-8.76, 2.695, -16.51], [-4.15, 2.937, -16.243], [-1.67, 2.023, -14.257], [-7.688, 4.295, -14.185], [-2.76, 0.224, -13.741], [-6.185, -0.042, -13.577], [-8.851, 0.442, -13.522], [-4.391, 4.592, -13.627], [-7.259, 1.325, -13.051], [-6.309, 2.93, -12.992], [-0.089, 3.224, -12.916], [-2.784, 3.292, -12.802], [-1.295, 5.096, -12.588], [-4.58, 4.374, -11.116], [-7.587, 1.503, -11.108], [-1.479, 1.434, -11.024], [-4.572, 1.705, -11.007], [-6.041, 3.038, -10.985], [-7.633, 4.201, -10.921], [-3.035, 2.859, -10.941], [-9.093, 2.848, -10.91], [-1.497, 4.215, -10.615], [-4.59, 0.112, -10.075], [-7.583, -0.03, -9.992], [-1.529, 0.071, -9.718], [-6.069, 0.072, -8.987], [-6.073, 2.915, -8.979], [-3.046, 2.865, -8.955], [-3.141, 0.076, -8.934], [-9.089, 2.81, -8.938], [-9.042, 0.082, -8.9], [-1.515, 2.919, -7.918], [-4.564, 2.91, -7.914], [-7.572, 2.905, -7.9], [-1.521, 4.545, -7.056], [-6.071, 5.728, -7.038], [-3.072, 5.734, -7.011], [-9.087, 5.733, -6.994], [-7.583, 4.506, -6.984], [-4.567, 4.501, -6.977], [-1.526, 1.342, -6.894], [-4.572, 1.34, -6.877], [-7.574, 1.337, -6.869], [-3.031, 0.154, -5.047], [-0.005, 0.155, -5.043], [-6.074, 0.154, -5.042], [-3.038, 2.77, -4.931], [0.0, 2.77, -4.931], [-6.076, 2.77, -4.931], [-1.519, 1.561, -4.864], [-7.596, 1.561, -4.864], [-4.557, 1.561, -4.864], [-3.038, 4.38, -4.054], [0.0, 4.38, -4.054], [-6.076, 4.38, -4.054], [-1.519, 4.423, -3.02], [-7.596, 4.423, -3.02], [-4.557, 4.423, -3.02], [-1.519, 1.426, -2.931], [-7.596, 1.426, -2.931], [-4.557, 1.426, -2.931], [0.0, 1.469, -1.897], [-6.076, 1.469, -1.897], [-3.038, 1.469, -1.897], [-1.519, 4.288, -1.087], [-7.596, 4.288, -1.087], [-4.557, 4.288, -1.087], [0.0, 3.079, -1.02], [-6.076, 3.079, -1.02], [-3.038, 3.079, -1.02], [0.0, 5.69, -0.913], [-6.076, 5.69, -0.913], [-3.038, 5.69, -0.913], [-1.519, 4.504, 0.913], [-7.596, 4.504, 0.913], [-4.557, 4.504, 0.913], [-1.519, 1.308, 1.02], [-7.596, 1.308, 1.02], [-4.557, 1.308, 1.02], [0.0, 0.099, 1.087], [-6.076, 0.099, 1.087], [-3.038, 0.099, 1.087], [-1.519, 2.918, 1.897], [-7.596, 2.918, 1.897], [-4.557, 2.918, 1.897], [0.0, 2.961, 2.931], [-6.076, 2.961, 2.931], [-3.038, 2.961, 2.931], [0.0, 5.772, 3.02], [-6.076, 5.772, 3.02], [-3.038, 5.772, 3.02], [-7.596, 0.006, 4.054], [-4.557, 0.006, 4.054], [-1.519, 0.006, 4.054], [0.0, 2.826, 4.864], [-6.076, 2.826, 4.864], [-3.038, 2.826, 4.864], [-7.596, 1.616, 4.931], [-4.557, 1.616, 4.931], [-1.519, 1.616, 4.931], [-7.609, 4.222, 5.026], [-4.56, 4.224, 5.026], [-1.502, 4.224, 5.029], [-3.023, 3.058, 6.843], [-6.099, 3.056, 6.845], [-9.106, 3.03, 6.888], [-3.016, 5.659, 6.915], [-6.104, 5.655, 6.934], [-9.101, 5.661, 6.992], [-4.554, 4.473, 7.016], [-1.505, 4.447, 7.053], [-7.605, 4.434, 7.056], [-2.993, 1.459, 7.797], [-6.132, 1.46, 7.798], [-0.001, 1.448, 7.922], [-4.567, 1.492, 8.736], [-1.536, 1.457, 8.914], [-4.553, 4.36, 8.917], [-7.578, 1.513, 8.944], [-1.511, 4.307, 8.982], [-7.576, 4.317, 9.016], [-6.035, 4.445, 9.993], [-3.048, 4.322, 9.999], [-0.002, 4.3, 10.056], [-4.508, 1.434, 10.593], [-3.08, 2.697, 10.842], [-7.686, 1.313, 10.916], [-6.022, 0.252, 10.901], [-1.566, 1.379, 10.926], [-0.05, 0.118, 10.904], [-3.157, 0.098, 10.951], [0.013, 2.746, 11.058], [-5.787, 2.906, 11.049], [-1.81, 1.491, 12.793], [-7.447, 1.595, 12.798], [-5.798, 3.116, 12.918], [-7.323, 4.192, 13.085], [-2.05, 3.334, 13.378], [-8.678, 2.928, 13.409], [-4.988, 1.696, 13.862], [-4.844, 4.437, 13.969], [-3.068, 0.35, 14.037], [-6.651, 0.096, 14.168], [-2.569, 2.465, 15.133], [-4.494, 2.994, 15.829], [-0.428, 5.629, 16.126], [-0.712, 2.715, 16.319], [-4.946, 0.087, 16.805], [-2.58, 5.702, 18.582], [-7.427, 5.68, 18.492], [-7.312, 2.78, 18.418], [-2.732, 2.807, 18.638], [-5.066, 2.792, 20.679], [-0.408, 2.794, 20.716], [-0.422, 5.698, 20.821], [-5.032, 5.696, 20.731], [-7.253, 5.696, 22.911], [-2.763, 5.683, 22.887], [-2.744, 2.779, 22.879], [-7.271, 2.794, 22.936]]}}, {"contact_face": "(100)", "contact_strains_percent": [-2.1, -6.5], "area_angstrom2": 35.3, "formula": "Ga28O45Sb7Y10", "electron_barrier_eV": 0.16, "hole_barrier_eV": 4.02, "interface_energy_J_per_m2": -1.74, "rough_electron_barriers_at_the_semiconductors_upper_and_lower_faces_from_the_field_in_its_middle_eV": [-0.33, 0.65], "k_mesh": [6, 4, 1], "largest_force_eV_per_angstrom": 0.287, "relaxation_settled": true, "thickest_mixed_layer_angstrom": 2.0, "contact_atoms": 17, "contact_atoms_over_3.6_angstrom_from_the_semiconductors": 7, "structure_from_the_learned_potential": {"lattice_angstrom": [[0.0, 5.808, 0.0], [-6.077, 0.0, 0.0], [-1.269, 0.103, 35.878]], "species": ["O", "Sb", "Y", "Y", "O", "O", "O", "Ga", "Ga", "Ga", "O", "O", "O", "O", "Ga", "Ga", "Ga", "Ga", "O", "O", "O", "O", "O", "O", "O", "O", "Ga", "Ga", "Ga", "Ga", "O", "O", "O", "O", "Ga", "Ga", "Ga", "Ga", "O", "O", "O", "O", "O", "O", "O", "O", "Ga", "Ga", "Ga", "Ga", "O", "O", "O", "O", "Ga", "Ga", "Ga", "Ga", "O", "O", "O", "O", "O", "O", "O", "Ga", "Ga", "O", "Ga", "Ga", "O", "O", "O", "O", "Y", "Y", "O", "Ga", "Y", "Y", "Sb", "Sb", "Y", "Y", "Sb", "Sb", "Y", "Y", "Sb", "Sb"], "cartesian_positions_angstrom": [[-0.396, 4.151, -13.421], [-1.776, 1.498, -13.398], [-2.558, 4.475, -12.871], [-6.036, 2.995, -11.353], [-4.148, 4.136, -11.19], [-1.49, 4.537, -11.011], [-4.49, 1.363, -11.087], [-2.975, 2.405, -10.59], [-1.493, 0.296, -10.021], [-4.486, 5.634, -10.031], [-6.024, 0.0, -9.034], [-3.017, 0.04, -8.953], [-0.016, 2.893, -8.984], [-3.081, 2.943, -8.818], [-1.49, 2.958, -7.855], [-4.643, 2.912, -7.828], [-6.073, 5.757, -7.043], [-3.038, 5.73, -7.024], [-4.575, 4.53, -6.974], [-1.503, 4.543, -6.956], [-1.502, 1.349, -6.906], [-4.574, 1.331, -6.873], [-3.036, 0.155, -5.059], [-0.004, 0.159, -5.047], [-3.038, 2.77, -4.931], [0.0, 2.77, -4.931], [-1.519, 1.561, -4.864], [-4.557, 1.561, -4.864], [-3.038, 4.38, -4.054], [0.0, 4.38, -4.054], [-1.519, 4.423, -3.02], [-4.557, 4.423, -3.02], [-1.519, 1.426, -2.931], [-4.557, 1.426, -2.931], [0.0, 1.469, -1.897], [-3.038, 1.469, -1.897], [-1.519, 4.288, -1.087], [-4.557, 4.288, -1.087], [0.0, 3.079, -1.02], [-3.038, 3.079, -1.02], [0.0, 5.69, -0.913], [-3.038, 5.69, -0.913], [-1.519, 4.504, 0.913], [-4.557, 4.504, 0.913], [-1.519, 1.308, 1.02], [-4.557, 1.308, 1.02], [0.0, 0.099, 1.087], [-3.038, 0.099, 1.087], [-1.519, 2.918, 1.897], [-4.557, 2.918, 1.897], [0.0, 2.961, 2.931], [-3.038, 2.961, 2.931], [0.0, 5.772, 3.02], [-3.038, 5.772, 3.02], [-4.557, 0.006, 4.054], [-1.519, 0.006, 4.054], [0.0, 2.826, 4.864], [-3.038, 2.826, 4.864], [-4.557, 1.616, 4.931], [-1.519, 1.616, 4.931], [-4.567, 4.25, 5.102], [-1.514, 4.243, 5.086], [-6.059, 3.105, 6.846], [-3.058, 2.961, 6.924], [-3.048, 5.59, 6.933], [-1.525, 4.426, 7.04], [-4.546, 4.411, 7.134], [-0.005, 5.686, 7.287], [-3.105, 1.326, 7.827], [-0.049, 1.646, 7.891], [-1.467, 4.118, 8.901], [-4.596, 1.508, 8.96], [-1.581, 1.396, 9.011], [-4.493, 4.322, 9.133], [-0.125, 5.393, 9.886], [-2.955, 3.248, 10.108], [-1.846, 4.827, 11.402], [-3.145, 0.451, 11.493], [-4.604, 1.596, 13.784], [-1.559, 4.523, 13.62], [-1.541, 1.637, 13.587], [-4.651, 4.473, 13.153], [-4.607, 4.509, 16.724], [-1.632, 1.606, 16.741], [-1.568, 4.512, 16.76], [-4.658, 1.606, 16.759], [-4.603, 1.611, 19.829], [-1.42, 4.453, 20.445], [-1.543, 1.56, 19.879], [-4.501, 4.516, 19.806]]}, "structure_relaxed_in_r2scan": {"lattice_angstrom": [[0.0, 5.808, 0.0], [-6.077, 0.0, 0.0], [-1.115, 0.192, 35.768]], "species": ["O", "Sb", "Y", "Y", "O", "O", "O", "Ga", "Ga", "Ga", "O", "O", "O", "O", "Ga", "Ga", "Ga", "Ga", "O", "O", "O", "O", "O", "O", "O", "O", "Ga", "Ga", "Ga", "Ga", "O", "O", "O", "O", "Ga", "Ga", "Ga", "Ga", "O", "O", "O", "O", "O", "O", "O", "O", "Ga", "Ga", "Ga", "Ga", "O", "O", "O", "O", "Ga", "Ga", "Ga", "Ga", "O", "O", "O", "O", "O", "O", "O", "Ga", "Ga", "O", "Ga", "Ga", "O", "O", "O", "O", "Y", "Y", "O", "Ga", "Y", "Y", "Sb", "Sb", "Y", "Y", "Sb", "Sb", "Y", "Y", "Sb", "Sb"], "cartesian_positions_angstrom": [[-0.577, 4.165, -13.486], [-1.765, 1.436, -13.257], [-2.684, 4.445, -12.918], [-5.911, 3.2, -11.485], [-4.42, 4.727, -11.459], [-1.775, 4.146, -10.885], [-4.337, 1.761, -10.966], [-2.605, 2.353, -10.493], [-1.606, 0.072, -10.016], [-4.564, 5.94, -10.091], [-6.093, -0.001, -9.066], [-3.124, -0.006, -8.927], [0.017, 2.925, -8.952], [-2.995, 2.914, -8.759], [-1.421, 2.964, -7.8], [-4.591, 2.94, -7.858], [-6.073, 5.767, -7.049], [-3.06, 5.732, -7.019], [-4.587, 4.529, -6.926], [-1.503, 4.569, -6.932], [-1.495, 1.344, -6.869], [-4.582, 1.339, -6.87], [-3.037, 0.164, -5.034], [0.005, 0.168, -5.018], [-3.038, 2.77, -4.931], [0.0, 2.77, -4.931], [-1.519, 1.561, -4.864], [-4.557, 1.561, -4.864], [-3.038, 4.38, -4.054], [0.0, 4.38, -4.054], [-1.519, 4.423, -3.02], [-4.557, 4.423, -3.02], [-1.519, 1.426, -2.931], [-4.557, 1.426, -2.931], [0.0, 1.469, -1.897], [-3.038, 1.469, -1.897], [-1.519, 4.288, -1.087], [-4.557, 4.288, -1.087], [0.0, 3.079, -1.02], [-3.038, 3.079, -1.02], [0.0, 5.69, -0.913], [-3.038, 5.69, -0.913], [-1.519, 4.504, 0.913], [-4.557, 4.504, 0.913], [-1.519, 1.308, 1.02], [-4.557, 1.308, 1.02], [0.0, 0.099, 1.087], [-3.038, 0.099, 1.087], [-1.519, 2.918, 1.897], [-4.557, 2.918, 1.897], [0.0, 2.961, 2.931], [-3.038, 2.961, 2.931], [0.0, 5.772, 3.02], [-3.038, 5.772, 3.02], [-4.557, 0.006, 4.054], [-1.519, 0.006, 4.054], [0.0, 2.826, 4.864], [-3.038, 2.826, 4.864], [-4.557, 1.616, 4.931], [-1.519, 1.616, 4.931], [-4.564, 4.237, 5.064], [-1.52, 4.233, 5.056], [-6.064, 3.102, 6.82], [-3.056, 2.964, 6.9], [-3.051, 5.595, 6.908], [-1.526, 4.43, 7.041], [-4.551, 4.416, 7.137], [-0.004, 5.69, 7.189], [-3.089, 1.324, 7.834], [-0.036, 1.628, 7.853], [-1.471, 4.157, 8.889], [-4.599, 1.49, 8.927], [-1.555, 1.404, 8.972], [-4.523, 4.313, 9.084], [-0.12, 5.418, 9.918], [-2.962, 3.289, 10.123], [-1.829, 4.843, 11.382], [-3.118, 0.479, 11.53], [-4.591, 1.642, 13.733], [-1.548, 4.578, 13.624], [-1.515, 1.699, 13.569], [-4.647, 4.523, 13.177], [-4.601, 4.533, 16.701], [-1.591, 1.634, 16.713], [-1.557, 4.537, 16.787], [-4.612, 1.623, 16.753], [-4.506, 1.62, 19.841], [-1.451, 4.504, 20.197], [-1.449, 1.605, 19.959], [-4.519, 4.525, 19.824]]}}], "notes_on_the_results": {"notes": ["in cells 1 and 2 one or more of the contact's atoms have at least four O neighbours, as in their oxide, which the mixed layer's thickness can miss; the barrier is that of this reacted interface", "in cell 2 the two interfaces together hold much more O than the semiconductor's formula gives, as the search could add and remove atoms; a real contact with less O to draw on could have another barrier", "at electron barriers under 0.31 eV the Fermi level is inside r²SCAN's own conduction band, whose electrons may hold the barrier up", "in all of its cells the two crystals have mixed, so the interface isn't abrupt: the barrier there is that of the mixed layer found, and not of the contact's own crystal and face, and the interface energy includes the heat of that reaction, as far as this thin cell and short search let it go", "the search could add or remove atoms at the chemical potentials given, as if from a reservoir, and the interface energy includes what that gained; had the two crystals been their only source, with pure elements left over, the same cells would give 0.30 J/m², or less if those elements reacted in turn", "the valence edge is the highest level on the k-mesh, without spin–orbit coupling, so the gap and the hole barrier may be a little over this method's converged values"]}, "run_times": ["structure search with the learned potential PET-MAD, 2 runs (90 to 166 atoms): 473 to 829 s each on 16 vCPUs (AMD EPYC).", "r²SCAN relaxation, 2 runs (90 to 166 atoms): 77 to 324 s each on 16 vCPUs (AMD EPYC).", "r²SCAN single point (166 atoms): 1,332 s on 16 vCPUs (AMD EPYC).", "r²SCAN single point (90 atoms): 65 s on 16 vCPUs (AMD EPYC)."]}